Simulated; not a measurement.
{"formula": "TiV2Pd9", "space_group": "P4/mmm", "property": "Bader charges", "method": {"name": "r²SCAN, with Bader's analysis of the density", "program": "our DFT code", "known_error": "In our tests on over 100 crystals, our DFT code's and VASP's mean charges of an element differed by 0.01 e in the median, and by about 0.3 e at most, in perchlorates, where our DFT code's match a calculation with all the electrons."}, "notes": ["Sites are numbered by element in the order of the structure's list, and are given only where an element's atoms differ by 0.05 e or more.", "A Bader charge is not an oxidation state: in a salt it's usually smaller, and in an alloy it also counts how the atoms share the space.", "Our own script averages the atoms' charges, and gives any maximum of the density on a bond between two like atoms of a non-metal or metalloid to those atoms.", "Electrons between the atoms, as in an electride, count as an atom's unless the density has a maximum there.", "The remaining notes are on the crystal's structure and ground state.", "r²SCAN can give a metal moments that are too large, or that the real one lacks, and can choose the wrong order."], "values": {"mean_charges_e": {"Ti": 1.6, "V": 1.27, "Pd": -0.46}, "charges_of_unlike_sites_e": {"Pd1": -0.49, "Pd2": -0.44, "Pd3": -0.44, "Pd4": -0.47}, "mean_basin_volumes_Å3": {"Ti": 9.5, "V": 10.2, "Pd": 16.2}}, "structure": {"cell": {"a": 3.888, "c": 11.643}, "sites": [["Ti", "1a", 0, 0, 0], ["V", "2g", 0, 0, 0.3368], ["Pd", "1c", 0.5, 0.5, 0], ["Pd", "2e", 0, 0.5, 0.5], ["Pd", "2h", 0.5, 0.5, 0.3323], ["Pd", "4i", 0, 0.5, 0.1658]], "relaxed_in": "r²SCAN", "starting_structure": "a calculated one from the Alexandria database"}, "ground_state": {"method": "r²SCAN", "program": "our DFT code", "energy_above_hull_meV_per_atom": 2, "magnetic_order": "antiferromagnetic"}, "run_times": {"this_property": ["Our DFT code, r²SCAN single point with Bader charges (24 atoms, 294 k-points, spin-polarised): 3.0 min on 16 vCPUs (Intel Xeon)."]}}